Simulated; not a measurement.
{"formula": "La4V5Si4O22", "space_group": "C2/m", "property": "magnetic ground state among collinear orders", "method": {"name": "r²SCAN", "program": "dft", "known_error": "On oxides and halides that come out as metals without a U in our tests, it told rightly whether a magnet has a net moment or is an antiferromagnet in 25 of 44, and gave moments to 32 of 38 that have no magnetic order. Its competing phases and elements may have used any of our builds. Put on one zero, their energies agreed within 0.13 meV per atom in nine of ten, but about one magnetic run in fifty ended in another state."}, "notes": ["The moments are spins alone, and a site's is that within a sphere whose radius is about 0.4 of its atom's shortest bond.", "A label such as V1 counts that element's sites, in the structure's order.", "The polarisation is averaged over about 0.1 eV.", "In our tests r²SCAN made most magnetic metals' net moments too large, a few by over half. A weak moment can be several times too large, and even a large one may not be real.", "Without a U, r²SCAN can turn an insulating oxide or halide with moments into a metal."], "caution": "Some of these results are doubtful; see the notes after them.", "structure": {"cell": {"a": 13.492, "b": 5.606, "c": 11.154, "beta": 100.53}, "sites": [["La", "4i", 0.1425, 0, 0.2586], ["La", "4i", 0.4283, 0, 0.2518], ["V", "2a", 0, 0, 0], ["V", "2b", 0, 0.5, 0], ["V", "2c", 0, 0, 0.5], ["V", "4e", 0.25, 0.25, 0], ["Si", "4i", 0.2043, 0, 0.731], ["Si", "4i", 0.3615, 0, 0.543], ["O", "4i", 0.0903, 0, 0.6589], ["O", "4i", 0.1504, 0, 0.0116], ["O", "4i", 0.285, 0, 0.6405], ["O", "4i", 0.3096, 0, 0.4033], ["O", "4i", 0.3542, 0, 0.0172], ["O", "8j", 0.0207, 0.2516, 0.1292], ["O", "8j", 0.0695, 0.2633, 0.4156], ["O", "8j", 0.225, 0.2387, 0.8138]], "relaxed_in": "r²SCAN", "starting_structure": "a calculated one from the Materials Project"}, "values": {"magnetic_order": "ferrimagnetic", "kind_of_order_is_decided_in_this_method": false, "net_moment_μB_per_formula_unit": 4.99, "magnetisation_T": 0.14, "site_moments_μB": {"V1": 1.35, "V2": 1.31, "V3": -1.52, "V4": 1.39, "O2": -0.05, "O5": -0.04}, "spin_polarisation_at_fermi_level_percent": 49, "whole_band_gap_of_the_insulating_spin_eV": 0.98, "list_of_orders": [{"order": "parallel spins", "energy_meV_per_magnetic_atom": 0}, {"order": "spins opposed in none of the V1–V2 pairs at 2.80 Å, none of the V1–V4 pairs at 3.65 Å, none of the V2–V4 pairs at 3.65 Å and half of the V1–V3 pairs at 5.59 Å", "energy_meV_per_magnetic_atom": 0.7}, {"order": "the ground state's order (spins opposed in none of the V1–V2 pairs at 2.80 Å, none of the V1–V4 pairs at 3.65 Å, none of the V2–V4 pairs at 3.65 Å and all of the V1–V3 pairs at 5.59 Å)", "energy_meV_per_magnetic_atom": 1.4}, {"order": "spins opposed in all of the V1–V2 pairs at 2.80 Å, half of the V1–V4 pairs at 3.65 Å, half of the V2–V4 pairs at 3.65 Å and half of the V1–V3 pairs at 5.59 Å", "energy_meV_per_magnetic_atom": 36}]}, "ground_state": {"method": "r²SCAN", "program": "dft", "energy_above_hull_meV_per_atom": 0}, "notes_on_the_results": {"notes": ["By their coarse meshes of k-points, the list's energies can be several meV off.", "In r²SCAN+U the crystal comes out ferromagnetic instead.", "The magnetic order is undecided, since the lowest states are too close to rank with confidence. One of them has opposed spins and no net moment, and the values are for another. Spins are parallel out to 5.39 Å, and opposed in all of the V1–V3 pairs at 5.58 Å and in none of the V1–V1 pairs at 5.61 Å.", "This is the lowest state found from 31 collinear starts. The list's distances and energies, per V, are from rougher runs with fewer k-points, on the structure relaxed from parallel spins. With the two compared states relaxed and with the full k-points, this state lies 5.3 meV per V below parallel spins. The list leaves out further states, from +22 up.", "It is a half-metal, with its gap in the minority spin. The polarisation's average reaches an edge of that gap, so the polarisation isn't a half-metal's 100% in the other spin, and the crystal may only be near one."]}}